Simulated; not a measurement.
{"formula": "Nb2NiRuSn2", "space_group": "I-42d", "property": "point defect", "of": {"defect": "C on Sn's site"}, "method": {"name": "r²SCAN supercell at one k-point, searched from several starting structures in PBEsol, corrected for its size, and set against HSE06's band edges", "program": "VASP 6.6.1, with our DFT code for the band edges and the permittivity, and pydefect 0.10.1 for the correction"}, "notes": ["Charges from +4 to −2 were calculated, in a supercell of 60 atoms whose images lie 11.4 Å apart. There, at one mean-value k-point, away from Γ, VASP relaxed 26 defect structures with PBEsol, and then, with r²SCAN, the best at each charge that the defect held. A relaxation stops, often at its first step in the second functional, once it is predicted to gain under 4 meV more in the first or 8 meV in the second, and that gain is counted. One that runs out of steps may have up to 50 meV left. The size correction (after Kumagai and Oba) uses a static permittivity of 35 to 36 by axis.", "The remaining notes are on the crystal's structure and ground state.", "In an intermetallic compound, boride, carbide or silicide of a transition metal, the gap in r²SCAN can be too wide as well as too narrow."], "caution": "Some of these results are doubtful; see the notes after them.", "values": {"host_band_gap_eV": 0.57, "stable_charges": null, "transition_levels": [{"charges": "+4/+3", "above_valence_band_eV": 0.26, "below_conduction_band_eV": 0.31}, {"charges": "+3/+2", "above_valence_band_eV": null, "below_conduction_band_eV": null}, {"charges": "+2/0", "above_valence_band_eV": null, "below_conduction_band_eV": null}], "formation_energy_with_fermi_level_at_valence_band_top_eV": {"+4": 4.22, "+3": 4.48, "+2": null, "+1": 5.35, "0": 5.43}, "formation_energy_with_fermi_level_in_mid_gap_eV": null, "growth_for_these_energies": {"favours_the_defect": "most", "chemical_potentials_from_elements_at_0_K_eV": {"C": -0.95, "Sn": -0.24}, "in_equilibrium_with": ["solid Nb₂Ru₃Sn₂ from OQMD", "solid Nb₆C₅ from the Materials Project", "solid NbNi₃ from the Materials Project", "solid Ni₆Sn₅ from our own calculations"]}, "unpaired_electrons": {"+4": 0, "+3": 1, "+2": 0, "0": 0}, "capture_of_a_carrier": {"charge_before": 4, "captures": "electron", "zero_phonon_line_eV": 0.31, "relaxation_energy_eV": 0.18, "mean_phonon_energy_meV": 11, "huang_rhys_factor": 16.4, "classical_barrier_to_nonradiative_capture_eV": 0.02, "emission_peak_if_radiative_eV": null, "emission_width_at_300_K_eV": null}}, "structure": {"cell": {"a": 6.085, "c": 12.134}, "sites": [["Nb", "8d", 0.2532, 0.25, 0.125], ["Ni", "4a", 0, 0, 0], ["Ru", "4b", 0, 0, 0.5], ["Sn", "8d", 0.7626, 0.25, 0.125]], "relaxed_in": "r²SCAN", "starting_structure": "a calculated one from the Open Quantum Materials Database"}, "ground_state": {"method": "r²SCAN", "program": "our DFT code", "energy_above_hull_meV_per_atom": 0, "magnetic_order": "none"}, "notes_on_the_results": {"notes": ["Aligned by the mean electrostatic potential, HSE06's valence-band top lies 0.32 eV below r²SCAN's, and its conduction-band bottom 0.09 eV below r²SCAN's, whose gap is 0.34 eV with the supercell's settings. These values leave out spin–orbit coupling, which hardly changes the ground state's gap. Unless it is said below, a deep level stays put while those edges move, so its depth changes by that edge's shift.", "At a charge of 0, it has 2 Ru at 2.14 Å, 3 Nb at 2.54 to 2.68 Å and 1 Ni at 2.56 Å, where Sn had 2 Ni at 2.59 Å, 2 Ru at 2.68 Å and 6 Nb at 2.99 to 3.10 Å (of which 3 Nb are now 3.31 to 3.51 Å away and 1 Ni is now 3.40 Å away), and lies 0.8 Å off the site. At a charge of +3, with one unpaired electron and 71% of the atoms' spin on four Nb and one Ru, it has 1 Ni at 1.97 Å, 2 Ru at 2.03 to 2.09 Å and 3 Nb at 2.40 to 3.11 Å, where Sn had 2 Ni at 2.59 Å, 2 Ru at 2.68 Å and 6 Nb at 2.99 to 3.10 Å (of which 3 Nb are now 3.34 to 3.72 Å away and 1 Ni is now 3.49 Å away), and lies 0.9 Å off the site, and 2 Ru atoms have moved 0.6 to 0.9 Å towards the defect's site. At a charge of +4, it has 1 Ni at 1.96 Å, 2 Ru at 2.01 to 2.10 Å and 3 Nb at 2.34 to 3.06 Å, where Sn had 2 Ni at 2.59 Å, 2 Ru at 2.68 Å and 6 Nb at 2.99 to 3.10 Å (of which 3 Nb are now 3.37 to 3.90 Å away and 1 Ni is now 3.35 Å away), and lies 0.9 Å off the site, and one Ru atom has moved 1.0 Å towards the defect's site.", "At a charge of +2 it or the atoms near it can rearrange, but the best such structure that was found misses being stable by 0.16 eV where it comes nearest: it has 1 Ru at 2.08 Å, 2 Ni at 2.16 to 2.35 Å and 3 Nb at 2.36 to 2.72 Å, where Sn had 2 Ni at 2.59 Å, 2 Ru at 2.68 Å and 6 Nb at 2.99 to 3.10 Å (of which 3 Nb are now 3.37 to 3.80 Å away and 1 Ru is now 3.22 Å away), and lies 0.7 Å off the site.", "At a charge of +4 the defect can capture an electron from the conduction-band bottom, which frees 0.31 eV. The atoms then move, by 3.3 amu^½ Å in mass-weighted distance, and give 0.18 eV to phonons, so the emission peaks at 0.13 eV. Of that relaxation, 0.03 eV is the correction for the cell's size, mostly for the ions' polarisation beyond it. The motion and its forces are only those within the cell. By the forces that set off that motion, the phonons' mean energy is 11 meV, and so the Huang–Rhys factor is 16. That makes the band 0.11 eV wide at half its height in the cold, and 0.23 eV at 300 K. The two states' parabolas cross 0.02 eV up, which is the classical barrier to capture without light. Any error in HSE06's gap passes into these energies. Stiff modes rule the phonons' mean energy, so the Huang–Rhys factor is a lower bound. By these energies so much of what the capture frees goes to phonons that it would hardly give light, so its peak and width are only for information. In our tests in GaN, this method's emission peaks were 0.15 to 0.9 eV too low.", "That near the valence-band top, and at so high a charge, (+4/+3) may not lie in the gap at all, given the error of the correction for the cell's size.", "The closed shell at a charge of +2 came out unstable beside a stable open one, from whose structure it wasn't started. So a lower form or spin of it may have been missed, and its energy and levels aren't settled. That charge may be the lowest in mid-gap, so the energy there isn't settled.", "These numbers aren't settled, and are only for information. The charges that came out stable are +4, +3 and 0. With the Fermi level at the valence-band top, the formation energy came out at 4.95 eV at a charge of +2. Counted from the valence-band top, the runs put the level (+3/0) at 0.32 eV. In mid-gap the formation energy came out at 5.33 eV.", "The level (+4/+3) lies inside r²SCAN's own valence band, and would leave the gap if it moved with that edge to HSE06's. An electron that might trap itself beside it wasn't sought. Only the nearest neighbours are listed, so longer bonds may be left out."], "on_the_method": {"known_error": "This sort of defect wasn't checked systematically, but donors' levels deeper than 0.1 eV were 0.4 eV from measured ones on average, and anion vacancies' 0.6 eV; formation energies were 0.5 eV off for Schottky and Frenkel pairs, nearly all in halides, and a like calculation of neutral oxygen vacancies was 0.8 eV off."}}, "run_times": {"this_property": ["Our DFT code, r²SCAN single point (12 atoms, 75 k-points): 10 s on 4 vCPUs (AMD EPYC).", "Our DFT code, HSE06 single point with band energies (12 atoms, 75 k-points, bands at 5 k-points): 2.4 min on 16 vCPUs (AMD EPYC).", "Our DFT code, r²SCAN single point with band energies (12 atoms, 75 k-points, bands at 4 k-points): 8 s on 4 vCPUs (AMD EPYC).", "Our DFT code, r²SCAN DFPT Γ-point phonons, permittivity and Born charges with their ground state (12 atoms, 200 k-points, further k-points of its own for the field's response): 2.6 min on 16 vCPUs (AMD EPYC).", "pydefect, finite-size charge corrections, 30 runs: 2 to 4 s each on 4 vCPUs (AMD EPYC), summing to 72 s.", "Its runs, timed or not, include those on the perfect crystal, and any on an element, but not those behind its hull of competing phases."]}}